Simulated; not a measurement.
{"formula": "Y5Te4Se", "space_group": "I4/mmm", "property": "Bader charges", "method": {"name": "r²SCAN+rVV10, with Bader's analysis of the density", "program": "our DFT code", "known_error": "In our tests on over 100 crystals, our DFT code's and VASP's mean charges of an element differed by 0.01 e in the median, and by about 0.3 e at most, in perchlorates, where our DFT code's match a calculation with all the electrons."}, "notes": ["Sites are numbered by element in the order of the structure's list, and are given only where an element's atoms differ by 0.05 e or more.", "A Bader charge is not an oxidation state: in a salt it's usually smaller, and in an alloy it also counts how the atoms share the space.", "Our own script averages the atoms' charges, and gives any maximum of the density on a bond between two like atoms of a non-metal or metalloid to those atoms.", "Electrons between the atoms, as in an electride, count as an atom's unless the density has a maximum there.", "The values leave out spin–orbit coupling."], "values": {"mean_charges_e": {"Y": 1.6, "Te": -1.56, "Se": -1.78}, "charges_of_unlike_sites_e": {"Y1": 1.61, "Y2": 1.54, "Y3": 1.66, "Te1": -1.52, "Te2": -1.6}, "mean_basin_volumes_Å3": {"Y": 17.4, "Te": 39.8, "Se": 33.6}}, "structure": {"cell": {"a": 4.227, "c": 31.311}, "sites": [["Y", "2a", 0, 0, 0], ["Y", "4e", 0, 0, 0.2116], ["Y", "4e", 0, 0, 0.4125], ["Te", "4e", 0, 0, 0.1018], ["Te", "4e", 0, 0, 0.3098], ["Se", "2b", 0, 0, 0.5]], "relaxed_in": "r²SCAN+rVV10", "starting_structure": "a calculated one from the Alexandria database"}, "ground_state": {"method": "r²SCAN+rVV10", "program": "our DFT code", "energy_above_hull_meV_per_atom": 48, "magnetic_order": "none"}, "run_times": {"this_property": ["Our DFT code, r²SCAN+rVV10 single point with Bader charges (10 atoms, 324 k-points): 39 s on 4 vCPUs (AMD EPYC)."]}}